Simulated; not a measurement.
{"formula": "MnTeSe", "space_group": "P3m1", "property": "magnetic moments under pressure", "method": {"name": "r²SCAN+rVV10, from cells of slightly less and more volume with the shape and atoms relaxed, at 0 K", "program": "dft", "known_error": "In our tests of r²SCAN on three strongly magnetic metals, the net moment's fall with pressure was within 12% of the measured one in two of them, but three times too small in YFe₂, and in 29 crystals whose d ln m/d ln V was 1 or more, another meta-GGA found no magnetic order in half, and typically differed by a factor of two in the rest."}, "notes": ["Its molecules, chains or layers are only weakly bound to one another, so the modulus, and any slope per GPa, is rough.", "The values leave out spin–orbit coupling.", "The remaining notes are on the crystal's structure and ground state.", "Without a U, r²SCAN+rVV10 can turn an insulating sulfide or selenide with moments into a metal, as r²SCAN did GaV₄S₈ in our tests, though most such metals had no gap in HSE06 either.", "r²SCAN+rVV10 can give a metal moments that are too large, or that the real one lacks, and can choose the wrong order.", "r²SCAN's large moments on Mn made several metals' volumes over 5% too large in our tests."], "structure": {"cell": {"a": 3.745, "c": 5.786}, "sites": [["Mn", "1a", 0, 0, 0], ["Te", "1b", "1/3", "2/3", 0.2789], ["Se", "1c", "2/3", "1/3", 0.7785]], "relaxed_in": "r²SCAN+rVV10", "starting_structure": "a calculated one from the Alexandria database"}, "values": {"log_moment_slope_with_log_volume": 0.46, "hydrostatic_bulk_modulus_GPa": 35.6}, "ground_state": {"method": "r²SCAN+rVV10", "program": "dft", "energy_above_hull_meV_per_atom": 78, "magnetic_order": "ferromagnetic"}, "notes_on_the_results": {"notes": ["With 2% less and more volume (steps of 0.02 in ln V), and the shape and atoms relaxed, in the same magnetic order, the pressure changes by +0.76 and −0.67 GPa, which is a bulk modulus of 35.6 GPa. Each 1% of volume changes a by 0.13% and c by 0.73%.", "The integral of the spin density's size, which is 1.46 μB per atom, changes by −0.98% when squeezed and by +0.85% when stretched, so d ln m/d ln V is 0.46. The net moment changes by +0.014 and −0.006 μB per formula unit."]}, "run_times": {"this_property": ["r²SCAN+rVV10 relaxation in a fixed cell, 7 runs (3 atoms, 3,600 k-points, spin-polarised): from 11 s (1 step) to 37 s (4 steps) on 16 vCPUs, summing to 3.2 min."]}}